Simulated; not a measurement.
{"formula": "Zr3RuAl3Si2", "space_group": "P-62m", "property": "magnetic moments under pressure", "method": {"name": "r²SCAN, from cells of slightly less and more volume with the shape and atoms relaxed, at 0 K", "program": "dft", "known_error": "In our tests of r²SCAN on three strongly magnetic metals, the net moment's fall with pressure was within 12% of the measured one in two of them, but three times too small in YFe₂, and in 29 crystals whose d ln m/d ln V was 1 or more, another meta-GGA found no magnetic order in half, and typically differed by a factor of two in the rest."}, "caution": "The crystal's structure or ground state is in some doubt; see the notes after the results.", "structure": {"cell": {"a": 6.603, "c": 4.032}, "sites": [["Zr", "3f", 0.4216, 0, 0], ["Ru", "1a", 0, 0, 0], ["Al", "3g", 0.7618, 0, 0.5], ["Si", "2d", "1/3", "2/3", 0.5]], "relaxed_in": "r²SCAN", "starting_structure": "a calculated one from the Alexandria database"}, "values": {"log_moment_slope_with_log_volume": null, "hydrostatic_bulk_modulus_GPa": 143}, "ground_state": {"method": "r²SCAN", "program": "dft", "energy_above_hull_meV_per_atom": 66, "magnetic_order": "ferromagnetic", "kind_of_order_is_decided_in_this_method": false}, "notes_on_the_results": {"notes": ["With 2% less and more volume (steps of 0.02 in ln V), and the shape and atoms relaxed, in the same magnetic order, the pressure changes by +2.98 and −2.75 GPa, which is a bulk modulus of 143 GPa. Each 1% of volume changes a by 0.36% and c by 0.28%.", "The moments are too weak for a slope, at 0.041 μB per atom. From the squeezed cell to the stretched one, the integral of the spin density's size is 0.029, 0.041 and 0.047 μB per atom.", "The remaining notes are on the crystal's structure and ground state.", "The magnetic order is undecided, since the lowest states are too close to rank with confidence. DFT often gives a metal weak moments that the real one lacks, so this one's may not be real."]}, "run_times": {"this_property": ["r²SCAN relaxation in a fixed cell, 5 runs (9 atoms, 768 k-points, spin-polarised): from 10 s (1 step) to 23 s (4 steps) on 16 vCPUs (AMD EPYC), summing to 89 s."]}}